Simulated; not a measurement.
{"formula": "La2PtGa3", "space_group": "Pmm2", "property": "relaxed structure and formation energy", "method": {"name": "r²SCAN", "program": "dft", "known_error": "On alloys and other crystals with few anions or none in our tests, it missed measured formation enthalpies by 0.05 eV per atom and volumes by 1.5% on average. Its competing phases and elements may have used any of our builds. Put on one zero, their energies agreed within 0.13 meV per atom in nine of ten, but about one magnetic run in fifty ended in another state."}, "notes": ["A learned potential took the relaxation's first steps, and DFT finished it. No distortion of lower symmetry was looked for, except any that an order of spins or orbitals brings, so the crystal may be unstable against one.", "The values with spin–orbit coupling rest on a further run, with no atom moved. All the others leave it out.", "The hull is built from a list of measured and predicted phases of these elements, in the same method. Most of those were relaxed by a learned potential and then loosely by DFT, which in a few left the potential's cell as it was.", "In our tests the cohesive energies of 22 transition metals missed by 0.4 eV per atom on average, and a compound carries its elements' errors in proportion.", "The states at the Fermi level are averaged over about 0.1 eV.", "A label such as La1 counts that element's sites, in the structure's order.", "The formation energy is relative to double hcp La, fcc Pt and α-Ga.", "Our list of phases has no other structure of this formula, so none was compared."], "structure": {"cell": {"a": 4.259, "b": 4.305, "c": 7.698}, "sites": [["La", "1a", 0, 0, 0], ["La", "1b", 0, 0.5, 0.4833], ["Pt", "1c", 0.5, 0, 0.3289], ["Ga", "1c", 0.5, 0, 0.6607], ["Ga", "1d", 0.5, 0.5, 0.1529], ["Ga", "1d", 0.5, 0.5, 0.8266]], "relaxed_in": "r²SCAN", "before_relaxation": {"source": "a calculated one from the Alexandria database", "space_group": "Pmm2", "cell": {"a": 3.973, "b": 4.476, "c": 7.881}, "sites": [["La", "1a", 0, 0, 0], ["La", "1b", 0, 0.5, 0.4707], ["Pt", "1c", 0.5, 0, 0.3204], ["Ga", "1c", 0.5, 0, 0.6514], ["Ga", "1d", 0.5, 0.5, 0.1491], ["Ga", "1d", 0.5, 0.5, 0.8199]]}}, "values": {"formation_energy_eV_per_atom": -0.928, "energy_above_hull_meV_per_atom": 43, "cohesive_energy_eV_per_atom": 4.6, "band_gap_eV": 0.0, "states_at_fermi_level_per_eV_per_atom": 0.81, "unenhanced_sommerfeld_coefficient_mJ_per_K2_per_mol_of_atoms": 1.92, "density_g_per_cm3": 8.03, "volume_Å3_per_atom": 23.52, "magnetic_order": "none", "formation_energy_with_spin_orbit_eV_per_atom": -0.923, "band_gap_with_spin_orbit_eV": 0.0, "states_at_fermi_level_with_spin_orbit_per_eV_per_atom": 0.78, "dimensions_of_bonding": 3, "is_polar": true, "nearest_neighbours_Å": {"Ga–Ga": 2.5, "Pt–Ga": 2.54, "La–Ga": 3.25, "La–Pt": 3.25}, "neighbours": {"La1": "10 Ga (4 at 3.25, 4 at 3.31 and 2 at 3.37 Å) and 2 Pt at 3.31 Å", "La2": "4 Pt at 3.25 Å and 8 Ga (6 at 3.32 and 2 at 3.39 Å)", "Pt": "3 Ga (2 at 2.54 and 1 at 2.55 Å) and 6 La (4 at 3.25 and 2 at 3.31 Å)", "Ga1": "2 Ga at 2.50 Å, 1 Pt at 2.55 Å and 6 La (4 at 3.32 and 2 at 3.37 Å)", "Ga2": "1 Ga at 2.51 Å, 2 Pt at 2.54 Å and 6 La (4 at 3.25 and 2 at 3.32 Å)", "Ga3": "3 Ga (2 at 2.50 and 1 at 2.51 Å) and 6 La (4 at 3.31 and 2 at 3.39 Å)"}, "lowest_mixture_of_other_formulas": [{"formula": "LaGa2", "space_group": "P6/mmm", "share_of_atoms": 0.5, "formation_energy_eV_per_atom": -0.819, "structure_is_from": "the Materials Project"}, {"formula": "LaPtGa", "space_group": "Pnma", "share_of_atoms": 0.5, "formation_energy_eV_per_atom": -1.123, "structure_is_from": "the Materials Project"}], "energy_above_that_mixture_meV_per_atom": 43}, "notes_on_the_results": {"notes": ["The relaxed crystal is itself among the listed phases, one from Alexandria.", "No lower state came from starting with parallel or opposed spins."]}, "run_times": {"relaxation_and_ground_state": ["The learned potential PET-MAD, first guess at the structure, which DFT may not use (6 atoms): 15 s on 4 vCPUs (AMD EPYC).", "r²SCAN single point, 14 runs: from 10 s (6 atoms, 224 k-points, light settings) to 42 s (12 atoms, 108 k-points, spin-polarised, light settings) on 4 vCPUs (AMD EPYC), summing to 5.5 min.", "r²SCAN single point, 3 runs (12 atoms, 108 k-points, spin-polarised, light settings): 13 to 16 s each on 16 vCPUs (AMD EPYC), summing to 43 s.", "r²SCAN relaxation (6 atoms, 280 k-points, 7 steps): 30 s on 4 vCPUs (AMD EPYC).", "r²SCAN single point with band energies (6 atoms, 300 k-points, bands at 282 k-points): 6 s on 16 vCPUs (AMD EPYC).", "r²SCAN single point with density of states (6 atoms, 128 k-points, 1,024-point k-mesh for the density of states): 27 s on 4 vCPUs (AMD EPYC).", "r²SCAN+SOC single point with density of states (6 atoms, 128 k-points, 1,024-point k-mesh for the density of states): 29 s on 16 vCPUs (AMD EPYC).", "Together these used 48 vCPU-minutes."]}}